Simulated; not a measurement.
{"formula": "YZnAsO", "space_group": "P4/nmm", "property": "point defect", "of": {"defect": "As on O's site"}, "method": {"name": "r²SCAN supercell at one k-point, searched from several starting structures in PBEsol, corrected for its size, and set against HSE06's band edges", "program": "VASP 6.6.1, with our DFT code for the band edges and the permittivity, and pydefect 0.10.1 for the correction", "known_error": "This sort of defect wasn't checked systematically, but donors' levels deeper than 0.1 eV were 0.4 eV from measured ones on average, and anion vacancies' 0.6 eV; formation energies were 0.5 eV off for Schottky and Frenkel pairs, nearly all in halides, and a like calculation of neutral oxygen vacancies was 0.8 eV off."}, "notes": ["Charges from +3 to −1 were calculated, in a supercell of 64 atoms whose images lie 11.1 Å apart. There, at one mean-value k-point, away from Γ, VASP relaxed 21 defect structures with PBEsol, and then, with r²SCAN, the best at each charge that the defect held. A relaxation stops, often at its first step in the second functional, once it is predicted to gain under 4 meV more in the first or 8 meV in the second, and that gain is counted. One that runs out of steps may have up to 50 meV left. The size correction (after Kumagai and Oba) uses a static permittivity of 18 to 29 by axis.", "Aligned by the mean electrostatic potential, HSE06's valence-band top lies 0.22 eV below r²SCAN's, and its conduction-band bottom 0.03 eV below r²SCAN's, whose gap is 1.60 eV with the supercell's settings. Unless it is said below, a deep level stays put while those edges move, so its depth changes by that edge's shift.", "O₂ is taken as no richer than at 1000 K and 1 bar, and all else is at 0 K.", "The remaining notes are on the crystal's structure and ground state.", "The gap in r²SCAN is typically 20 to 30% too narrow, by our tests."], "caution": "Some of these results are doubtful; see the notes after them.", "values": {"host_band_gap_eV": 1.79, "stable_charges": [1, 0, -1], "transition_levels": [{"charges": "+1/0", "above_valence_band_eV": 0.83, "below_conduction_band_eV": 0.97}, {"charges": "0/-1", "above_valence_band_eV": 1.13, "below_conduction_band_eV": 0.66}], "formation_energy_with_fermi_level_at_valence_band_top_eV": {"+3": 3.77, "+2": 3.6, "+1": 3.55, "0": 4.38, "-1": 5.51}, "formation_energy_with_fermi_level_in_mid_gap_eV": 4.38, "growth_for_these_energies": {"favours_the_defect": "most", "chemical_potentials_from_elements_at_0_K_eV": {"As": -0.22, "O": -4.29}, "in_equilibrium_with": ["solid YZn₃As₃ (structure by analogy)", "solid YAs from the Materials Project", "solid ZnAs₂ from the Materials Project"]}, "opposite_growth": {"chemical_potentials_from_elements_at_0_K_eV": {"As": -0.55, "O": -4.17}, "in_equilibrium_with": ["elemental Zn", "solid Y₂O₃ from the Materials Project", "solid Zn₃As₂ from the Materials Project"], "adds_to_formation_energy_eV": 0.44}, "unpaired_electrons": {"+1": 0, "0": 1, "-1": 0}, "capture_of_a_carrier": {"charge_before": -1, "captures": "hole", "zero_phonon_line_eV": 1.13, "relaxation_energy_eV": 0.73, "mean_phonon_energy_meV": null, "huang_rhys_factor": null, "classical_barrier_to_nonradiative_capture_eV": null, "emission_peak_if_radiative_eV": null, "emission_width_at_300_K_eV": null}}, "structure": {"origin_choice": 2, "cell": {"a": 3.938, "c": 8.88}, "sites": [["Y", "2c", 0.25, 0.25, 0.3783], ["Zn", "2a", 0.75, 0.25, 0], ["As", "2c", 0.25, 0.25, 0.8197], ["O", "2b", 0.75, 0.25, 0.5]], "relaxed_in": "r²SCAN", "starting_structure": "a calculated one from the Materials Project"}, "ground_state": {"method": "r²SCAN", "program": "our DFT code", "energy_above_hull_meV_per_atom": 0, "magnetic_order": "none"}, "notes_on_the_results": {"notes": ["At a charge of −1, it has 4 Y at 2.53 to 2.60 Å and 4 O at 2.92 to 2.95 Å, where O had 4 Y at 2.25 Å and 4 O at 2.78 Å, and lies 0.4 Å off the site. At a charge of 0, with one unpaired electron and 75% of the atoms' spin on four Y, it has 1 Zn at 2.29 Å, 2 As at 2.58 to 2.60 Å and 2 Y at 2.77 Å, where O had 4 Y at 2.25 Å (of which 2 Y are now 4.47 Å away), and lies 2.8 Å off the site. At a charge of +1, it has 1 Zn at 2.31 Å, 2 As at 2.59 Å and 2 Y at 2.72 to 2.77 Å, where O had 4 Y at 2.25 Å (of which 2 Y are now 4.39 Å away), and lies 2.6 Å off the site.", "At a charge of +3 it or the atoms near it can rearrange, but the best such structure that was found misses being stable by 0.22 eV where it comes nearest: it has 2 As at 2.42 Å, 2 Y at 2.66 Å and 1 Zn at 2.74 Å, where O had 4 Y at 2.25 Å (of which 2 Y are now 3.51 Å away), and lies 1.8 Å off the site.", "At a charge of −1 the defect can capture a hole from the valence-band top, which frees 1.13 eV. The atoms then rearrange, by 23.3 amu^½ Å in mass-weighted distance, and give 0.73 eV to phonons, so the emission peaks at 0.40 eV. Of that relaxation, 0.13 eV is the correction for the cell's size, mostly for the ions' polarisation beyond it. The motion and its forces are only those within the cell. An atom moves by 1.5 Å or more, so that distance is too long if a like site lies nearer. By the forces that set off that motion, the phonons' mean energy is 18 meV, and so the Huang–Rhys factor is 41. That makes the band 0.27 eV wide at half its height in the cold, and 0.47 eV at 300 K. The two states' parabolas cross 0.05 eV up, which is the classical barrier to capture without light. Any error in HSE06's gap passes into these energies. One pair of parabolas doesn't describe so long a move, so the phonons' energy, the Huang–Rhys factor and the barrier can't be trusted. By these energies so much of what the capture frees goes to phonons that it would hardly give light, so its peak and width are only for information. In our tests in GaN, this method's emission peaks were 0.15 to 0.9 eV too low.", "At a charge of +2, where it isn't stable, the last carriers may be the band's own, which only so small a cell holds near the defect. At a charge of 0 and +1 it has moved so far that it is really an interstitial beside a vacancy. Only the nearest neighbours are listed, so longer bonds may be left out."]}, "run_times": {"this_property": ["Our DFT code, r²SCAN single point (8 atoms, 64 k-points): 6 s on 4 vCPUs (AMD EPYC).", "Our DFT code, HSE06 single point with band energies (8 atoms, 64 k-points, bands at 1 k-point): 26 s on 16 vCPUs (AMD EPYC).", "Our DFT code, r²SCAN single point with band energies (8 atoms, 128 k-points, bands at 4 k-points): 5 s on 4 vCPUs (AMD EPYC).", "Our DFT code, r²SCAN DFPT Γ-point phonons, permittivity and Born charges with their ground state (8 atoms, 100 k-points, 500-point k-mesh for the density and further k-points of its own for the field's response): 59 s on 16 vCPUs (AMD EPYC).", "pydefect, finite-size charge corrections, 28 runs: 1 to 4 s each on 4 vCPUs, summing to 65 s.", "Its runs, timed or not, include those on the perfect crystal, and any on an element, but not those behind its hull of competing phases."]}}